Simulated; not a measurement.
{"formula": "YScSe3", "space_group": "C2/m", "property": "point defect", "of": {"defect": "Mg on Sc's site", "site": ["Sc", "2d", 0, 0.5, 0.5]}, "method": {"name": "HSE06 supercell at one k-point, with the atoms held where r²SCAN+rVV10 left them after a search in PBEsol, and corrected for its size", "program": "VASP 6.6.1, with our DFT code for the band gap and the permittivities, and pydefect 0.10.1 for the correction"}, "notes": ["Only the nearest neighbours are listed, so longer bonds may be left out.", "A shallow level's depth isn't the hybrid's own, since the model takes its mass and permittivity from the study in r²SCAN."], "caution": "Some of these results are doubtful; see the notes after them.", "values": {"host_band_gap_eV": 1.44, "stable_charges": [0, -1], "transition_levels": [{"charges": "0/-1", "above_valence_band_eV": 0.01, "below_conduction_band_eV": 1.43, "kind": "shallow acceptor"}]}, "structure": {"cell": {"a": 6.822, "b": 12.063, "c": 6.68, "beta": 109.79}, "sites": [["Y", "4g", 0, 0.3318, 0], ["Sc", "2a", 0, 0, 0], ["Sc", "2d", 0, 0.5, 0.5], ["Se", "4i", 0.25, 0, 0.743], ["Se", "8j", 0.244, 0.156, 0.2535]], "relaxed_in": "r²SCAN+rVV10", "starting_structure": "a calculated one from the Alexandria database"}, "ground_state": {"method": "r²SCAN+rVV10", "program": "our DFT code", "energy_above_hull_meV_per_atom": 25, "magnetic_order": "none"}, "notes_on_the_results": {"notes": ["Charges from +1 to −1 were calculated, in a supercell of 50 atoms whose images lie 11.0 Å apart. There, at one mean-value k-point, away from Γ, VASP relaxed nine defect structures with PBEsol, and then, with r²SCAN+rVV10, the best at each charge that the defect held. A relaxation stops, often at its first step in the second functional, once it is predicted to gain under 4 meV more in the first or 8 meV in the second, and that gain is counted. One that runs out of steps may have up to 50 meV left. The size correction (after Kumagai and Oba) uses a static permittivity of 18 to 26 by axis. Of two sites it is on the one that is lowest at a charge of −1, by 0.12 eV in PBEsol. Its other charges were started only there, and on another site its levels may differ.", "VASP then ran HSE06 on two of the defect's structures and on the perfect cell, with the atoms held. Those are the states that were stable in r²SCAN or might become so, and the hybrid hasn't tested any other charge. The valence-band top is the perfect cell's highest level, moved by r²SCAN's step from its k-point to the true top, and the gap of 1.4 eV is HSE06's by our DFT code.", "As the Fermi level rises through the gap, the defect's charge goes from 0 to −1. (0/−1) is shallow: no deeper state of its hole was found, and a hydrogen-like model with a calculated band mass of 0.42 free-electron masses binds it by roughly 0.013 eV. No positive state was found to be stable in the gap.", "Counting from the valence-band top, the study from r²SCAN+rVV10's energies, in the same gap, has (0/−1) shallow, about 0.013 eV from the valence-band top by a hydrogen-like model.", "At a charge of −1, it has 6 Se at 2.73 to 2.77 Å, where Sc had 6 Se at 2.72 Å.", "In HSE06 some of the charge is in a band at a charge of 0, so that state is left out.", "These further numbers aren't settled. A state at a charge of 0 isn't counted, since some of the charge is in a band. If it is counted, then by HSE06's own states, at 0 and −1, (0/−1) lies 0.19 eV inside the valence band. The energy of so spread a hole depends on the cell. At its one k-point, the perfect crystal's highest filled level lies 0.42 eV below the valence-band top, and the hole gains up to 0.10 eV by exchange with itself.", "The remaining notes are on the crystal's structure and ground state.", "At its size, the gap in r²SCAN+rVV10 is typically 20 to 40% too narrow, by our tests, and can be under half the real one."], "on_the_method": {"known_error": "Only two deep acceptors' levels were checked, which were 0.06 and 0.13 eV deeper than measured."}}, "run_times": {"this_property": ["Our DFT code, r²SCAN single point, 2 runs (10 atoms): 8 s (36 k-points) and 21 s (180 k-points) on 4 vCPUs (AMD EPYC).", "Our DFT code, r²SCAN single point with band energies, 3 runs (10 atoms): from 12 s (80 k-points, bands at 4 k-points) to 25 s (36 k-points, bands at 68 k-points) on 4 vCPUs (AMD EPYC), summing to 50 s.", "Our DFT code, HSE06 single point (10 atoms, 4×4×4 k-mesh): 78 s on 16 vCPUs (AMD EPYC).", "Our DFT code, r²SCAN DFPT Γ-point phonons, permittivity and Born charges with their ground state (10 atoms, 4×4×4 k-mesh, further k-points of its own for the field's response): 65 s on 16 vCPUs (AMD EPYC).", "pydefect, finite-size charge corrections, 10 runs: 2 to 4 s each on 4 vCPUs, summing to 26 s.", "Its runs, timed or not, include those on the perfect crystal, and the semilocal search for the defect's structures."]}}